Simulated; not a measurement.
{"formula": "CsK2AgBr4", "space_group": "Cmcm", "property": "Bader charges", "method": {"name": "r²SCAN+rVV10, with Bader's analysis of the density", "program": "our DFT code", "known_error": "In our tests on over 100 crystals, our DFT code's and VASP's mean charges of an element differed by 0.01 e in the median, and by about 0.3 e at most, in perchlorates, where our DFT code's match a calculation with all the electrons."}, "notes": ["Sites are numbered by element in the order of the structure's list, and are given only where an element's atoms differ by 0.05 e or more.", "A Bader charge is not an oxidation state: in a salt it's usually smaller, and in an alloy it also counts how the atoms share the space.", "Our own script averages the atoms' charges, and gives any maximum of the density on a bond between two like atoms of a non-metal or metalloid to those atoms.", "The remaining notes are on the crystal's structure and ground state.", "r²SCAN+rVV10 puts Cu's and Ag's filled d levels too high, so such a compound's gap is typically 1 to 2 eV too narrow, and can close."], "structure": {"cell": {"a": 4.621, "b": 15.647, "c": 15.827}, "sites": [["Cs", "4c", 0, 0.1139, 0.25], ["K", "8f", 0, 0.3698, 0.0535], ["Ag", "4c", 0, 0.8448, 0.25], ["Br", "4a", 0, 0, 0], ["Br", "4c", 0, 0.436, 0.25], ["Br", "8f", 0, 0.2641, 0.6191]], "relaxed_in": "r²SCAN+rVV10", "starting_structure": "a calculated one from the Alexandria database"}, "values": {"mean_charges_e": {"Cs": 0.85, "K": 0.84, "Ag": 0.43, "Br": -0.74}, "charges_of_unlike_sites_e": {"Br1": -0.84, "Br2": -0.65, "Br3": -0.73}, "mean_basin_volumes_Å3": {"Cs": 40.6, "K": 21.4, "Ag": 24.2, "Br": 44.0}}, "ground_state": {"method": "r²SCAN+rVV10", "program": "our DFT code", "energy_above_hull_meV_per_atom": 18, "magnetic_order": "none"}, "run_times": {"this_property": ["Our DFT code, r²SCAN+rVV10 single point with Bader charges (16 atoms, 80 k-points): 26 s on 16 vCPUs (Intel Xeon)."]}}